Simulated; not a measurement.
{"formula": "SrPt2Si", "space_group": "P6_222", "property": "phonon-limited electrical resistivity", "method": {"name": "An attempt at harmonic phonons and their coupling to the electrons by linear response in PBEsol, with spin–orbit coupling", "program": "dft", "known_error": "In our tests on 16 heavy metals it gave 0.6 to 1.3 times the measured resistivities, and typically 0.85 times."}, "notes": ["The second relaxation has no spin–orbit coupling.", "It's in PBEsol since we don't run r²SCAN's linear response with spin–orbit coupling."], "structure": {"cell": {"a": 6.158, "c": 7.405}, "sites": [["Sr", "3c", 0.5, 0, 0], ["Pt", "6i", 0.1308, 0.2616, 0], ["Si", "3d", 0.5, 0, 0.5]], "relaxed_in": "r²SCAN", "starting_structure": "a calculated one, made by putting other elements into a structure from the Materials Project or the Crystallography Open Database and relaxing it with the learned potential PET-OMat"}, "values": {"resistivity_300K_microohm_cm": null}, "ground_state": {"method": "r²SCAN", "program": "dft", "energy_above_hull_meV_per_atom": 0, "magnetic_order": "none"}, "notes_on_the_results": {"notes": ["No value is given. In PBEsol it has an imaginary harmonic phonon, of 1.2i meV at q = (0, 0, 0.5) in the reciprocal axes of the cell that is given, which is small enough to be an error of the meshes or the functional. In that phonon, Pt has 60% of the atoms' mean square displacement, Sr 29% and Si 11%. That displacement is 76% in the plane of a and b and 24% along c. Of the mean square motion between Pt and its nearest neighbours (Si), nearly all is across the bonds. There were 2 runs, in which the phonons' mesh, the k-points and the Fermi surface's mesh stood for supercells of the following widths. At 12, 37 and 86 Å, a calculated phonon was imaginary, at 1.2i meV. At 12, 49 and 86 Å, the same happened. For the linear response, the crystal was first relaxed again in PBEsol, where its volume is 2.0% smaller."]}, "run_times": {"this_property": ["PBEsol single point, 2 runs (12 atoms): 9 s (48 k-points) and 30 s (448 k-points) on 4 vCPUs (Intel Xeon).", "PBEsol relaxation (12 atoms, 180 k-points, 6 steps): 29 s on 4 vCPUs (Intel Xeon).", "PBEsol+SOC DFPT electron–phonon coupling with its ground state, Boltzmann resistivity and Eliashberg equations, completed despite an imaginary phonon, 2 runs (12 atoms, 2×2×2 q-mesh, 14×14×14 fine k- and q-mesh): 19 min (6×6×6 k-mesh) and 26 min (8×8×8 k-mesh) on 60 vCPUs (AMD EPYC).", "Together these used 45 vCPU-hours."]}}